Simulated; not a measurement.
{"property": "capture of carriers at a defect's level", "host": "diamond", "formula": "C", "space_group": "Fd-3m", "defect": "a vacancy of C next to an interstitial H", "symbol": "v_C–H_i", "level": "(-1/-2)", "series": ["Capture at the levels of v_C–H_i in diamond", "Capture at the (-1/-2) level of v_C in diamond, alone and with a neighbouring defect", "Capture at the (-1/-2) level of H_i in diamond, alone and with a neighbouring defect"], "method": "Every value is calculated by DFT, and not measured, in our plane-wave PAW DFT code. Each is under its method's name: the screened hybrid HSE06; DD-r²SCAN, which is r²SCAN with a share of 1/ε∞ = 0.173 of unscreened exact exchange; the middle-range hybrid HISS; or plain r²SCAN, whose gap is too narrow. The cell has 216 sites, on r²SCAN's lattice, with a shifted 2×2×2 k-mesh and smooth cutoffs centred on 480 eV (HSE06 and HISS) and 510 eV (DD-r²SCAN and r²SCAN). Each charge's start came from a search of many sites, shapes and spins in r²SCAN and HSE06, on an earlier build. HSE06 relaxed those starts. To find two states that a downhill path joins, one charge's structure is then given the other charge and relaxed. Each method relaxed both states at those spins, and followed each along the line through the minima, with closed shells kept unpolarised. Lower electronic states were searched for at both minima's structures, and not at the other points. The points take a looser SCF tolerance than the default, which moved a test's energy by under 0.2 meV. Where the carrier leaves its orbital on the defect, the difference of the two curves is extended as a straight line. Levels have Kumagai and Oba's correction (Phys. Rev. B 89, 195205), and count from that method's own band edges. Cross-sections follow Alkauskas, Yan and Van de Walle (Phys. Rev. B 90, 075202), on each method's anharmonic curves. All take HSE06's electron–phonon coupling with the bands within 26 meV of the edge, uncorrected for the cell's charge, and a point charge's Sommerfeld factor at HSE06's harmonic mean mass. That analysis is by our own code. There is no spin–orbit coupling, dispersion term, vibrational entropy or narrowing of the gap by vibrations.", "lab_check": {"result": "This kind missed most of the marks that were set before it was compared with measurements. Only its levels passed. The figures are HSE06's, mostly for Si, Ge and GaN, and no gate oxide or silicon nitride was checked.", "levels": "Passed in HSE06 and DD-r²SCAN, and missed in the other two. 55 of 57 were found, and missed by 0.13 eV on average (10% of the gap), and by up to 0.67. DD-r²SCAN's missed by 0.13, HISS's by 0.18 and r²SCAN's by 0.28. Differences within a host missed by 0.14 eV, which is 90% of their mean size, though those over 0.2 eV had the right sign in 93% of pairs. The only three in oxides (Ga₂O₃ and ZnO) were all about 0.4 eV too shallow (34 to 71% of their depth). HSE06's gaps of GaN and AlN are 8% too narrow, and the other hybrids' 5 to 16% too wide. Oxides' gaps may be further off.", "relaxation_energies": "Missed. 20 were too large by 0.17 eV on average (53% of the measured mean), as an offset and not a factor, and the other hybrids' were larger still. In GaN about 0.07 eV of that comes from how the measured ones are defined. Changes within a host were good to 28%, and those over 0.1 eV had the right sign in 96% of pairs. Ten phonon energies were 37% too low, largely as they leave out the ions beyond the cell.", "light": "Missed. All 16 energies were too low, by 0.45 eV on average (17%; DD-r²SCAN's missed by 12% and HISS's by 11%) and by up to 1.3 in ZnO, though changes over 0.2 eV within a host all had the right sign. Ten widths in GaN were within 11% on average, but their order was unreliable.", "cross_sections": "Missed badly. 30 of 44 got a value. The 16 that release under three times their relaxation energy were off by a median factor of 10, and by up to 10⁵. The other 14 were off by a median factor of about 6,000, and by up to 10¹⁰ or more, nearly all too low, as were all 7 at attractive centres.", "barriers": "Missed. The cross-sections' own had a value for only 11, which missed by 0.02 eV on average, or as much as their size. Of the 16 classical barriers on the curves, 8 were under 0.1 eV, and the rest were 0.12 to 2.3 eV. So a high barrier or a small cross-section here doesn't show that the real capture is slow."}, "known_error": "A random sample, of 69 levels of 25 defects, was repeated in HSE06 in a cell about twice as large, at one k-point. In gaps over 2 eV the levels moved by 0.3% of the gap on average, the relaxation energies by 1.5% of their mean and the barriers by 5% of theirs. In narrower gaps those were 1.3%, 7% and 27%, the last mostly in a few cases. Cross-sections typically moved under twofold, but at worst by over 10⁵ (in Ge). By the later, fuller set of those repeats, about one in nine distances between the minima, and one in seven Huang–Rhys factors, moved by 10% or more. Searching 26 crossings in all coordinates changed their barriers by about 20% of their mean, and lowered 5 by over 0.1 eV. In a small cell, VASP's HSE06 repeated 172 sums of the two relaxation energies to 0.3% of their mean in the wider gaps, and to 0.5% in the narrower. In one more it ended in another electronic state, and was 55% higher. A barrier that rests on an extended curve is rough. Searching 61 defects again, with three times the random moves, found a lower state at 7 of their 183 stable charges (4%).", "definitions": "Q is the mass-weighted distance along the straight line from the higher charge's minimum (x = 0) to the lower's (x = 1). A charge's relaxation energy is its energy at the other's structure above its own minimum. Its phonon energy is from the cell's curvature along Q about that minimum, and its Huang–Rhys factor counts the phonons in its relaxation. A barrier on the curves is the least classical energy at which the two states meet, with the carrier at its band's edge. Tunnelling or a crossing off the line can make a real activation energy far lower, and a repulsive centre's field adds to it. Marcus's is (released − λ)²/4λ, for the mean relaxation energy λ, where the two are within twofold. A capture is inverted if it releases more than the final charge's relaxation energy. Light's energies are vertical ones, between the level and that band's edge. They're given where they lie in the gap and both charges keep the carrier on the defect, and don't show that it glows. A width is at half height, for a Gaussian. It takes one vibration along the line for all those in the cell, and so is narrower than they would give wherever soft and stiff ones both take part. A cross-section is for direct capture by many phonons alone, into one final structure, and is the coefficient over √(3kT/m), with the density-of-states mass. It leaves out capture through excited or hydrogen-like states, other vibrations, Auger capture and light, so a real one can be far larger. The carrier is taken to be in its band, though many oxides trap holes by themselves. A host's atom between the sites, with an empty site beside it, has sometimes just swung aside by about 1 Å, with its bonds whole. A small v is a vacancy.", "notes_with_values_in_HSE06_unless_they_name_another_method": ["Some of these results are doubtful; see the notes after them."], "band_gap_eV": {"HSE06": 5.3, "DD-r²SCAN": 5.59, "HISS": 6.02, "r²SCAN": 4.36}, "level_above_valence_band_eV": {"HSE06": 4.44, "DD-r²SCAN": 4.61, "HISS": 4.92, "r²SCAN": 3.88}, "distance_between_the_minima_u½Å": {"HSE06": 0.41, "DD-r²SCAN": 0.38, "HISS": 0.38, "r²SCAN": 0.4}, "longest_move_of_an_atom_Å": {"HSE06": 0.11, "DD-r²SCAN": 0.07, "HISS": 0.07, "r²SCAN": 0.12}, "states": [{"charge": -1, "net_spin_μB": 2, "structure_in_HSE06": "One H lies between the sites, with 1 C at 1.07 Å. A 4-fold site of C is empty, 0.60 Å from the H.", "relaxation_energy_eV": {"HSE06": 0.15, "DD-r²SCAN": 0.14, "HISS": 0.14, "r²SCAN": 0.15}, "phonon_energy_meV": {"HSE06": 87, "DD-r²SCAN": 89, "HISS": 90, "r²SCAN": 89}, "Huang_Rhys_factor": {"HSE06": 1.8, "DD-r²SCAN": 1.5, "HISS": 1.6, "r²SCAN": 1.7}}, {"charge": -2, "net_spin_μB": 1, "structure_in_HSE06": "One H lies between the sites, with 1 C at 1.09 Å. A 4-fold site of C is empty, 0.57 Å from the H.", "relaxation_energy_eV": {"HSE06": 0.14, "DD-r²SCAN": 0.13, "HISS": 0.14, "r²SCAN": 0.11}, "phonon_energy_meV": {"HSE06": 82, "DD-r²SCAN": 89, "HISS": 91, "r²SCAN": 81}, "Huang_Rhys_factor": {"HSE06": 1.7, "DD-r²SCAN": 1.5, "HISS": 1.6, "r²SCAN": 1.3}}], "electron_capture": {"reaction": "v_C–H_i(-1) + e⁻ → v_C–H_i(-2)", "centre": "repulsive", "energy_released_eV": {"HSE06": 0.86, "DD-r²SCAN": 0.97, "HISS": 1.1, "r²SCAN": 0.48}, "barrier_rests_on_an_extended_curve_in": "HSE06, DD-r²SCAN, HISS and r²SCAN", "Marcus's_barrier_eV": {"HSE06": 0.88, "DD-r²SCAN": 1.3, "HISS": 1.61, "r²SCAN": 0.24}, "emitted_light_eV": {"HSE06": 0.72, "DD-r²SCAN": 0.84, "HISS": 0.96, "r²SCAN": 0.37}, "its_width_at_0_K_eV": {"HSE06": 0.24, "DD-r²SCAN": 0.26, "HISS": 0.26}, "absorbed_light_that_frees_the_carrier_eV": {"HSE06": 1.02, "DD-r²SCAN": 1.11, "HISS": 1.24, "r²SCAN": 0.63}, "doubts_on_the_cross_section": "In HSE06 the capture releases over three times its relaxation energy, where one vibration gives far too little, and other routes usually take over.", "direct_multiphonon_cross_section_at_300_K_cm²": {"HSE06": 8.9e-23, "DD-r²SCAN": 1.1e-23, "HISS": 2e-24, "r²SCAN": 2.8e-20}, "its_range_among_the_hybrids_in_decades": 1.6, "in_HSE06": {"coupling_eV_per_u½Å": 0.035, "coupling_taken_at": "v_C–H_i(-2)", "Sommerfeld_factor_at_300_K": 0.00065, "coefficient_at_300_K_cm³_per_s": 1.5e-15, "cross_section_cm²": {"150 K": 7.7e-24, "450 K": 4e-22}, "its_activation_energy_near_300_K_eV": 0.09}}, "hole_capture": {"reaction": "v_C–H_i(-2) + h⁺ → v_C–H_i(-1)", "centre": "attractive", "energy_released_eV": {"HSE06": 4.44, "DD-r²SCAN": 4.61, "HISS": 4.92, "r²SCAN": 3.88}, "barrier_rests_on_an_extended_curve_in": "HSE06, DD-r²SCAN, HISS and r²SCAN", "barrier_on_the_curves_eV": {"HSE06": "over 2.5", "DD-r²SCAN": "over 2.5", "HISS": "over 2.5", "r²SCAN": "over 2.5"}, "Marcus's_barrier_eV": {"HSE06": "over 2.5", "DD-r²SCAN": "over 2.5", "HISS": "over 2.5", "r²SCAN": "over 2.5"}, "emitted_light_eV": {"HSE06": 4.28, "DD-r²SCAN": 4.48, "HISS": 4.78, "r²SCAN": 3.73}, "its_width_at_0_K_eV": {"HSE06": 0.28, "DD-r²SCAN": 0.26, "HISS": 0.27, "r²SCAN": 0.29}, "absorbed_light_that_frees_the_carrier_eV": {"HSE06": 4.57, "DD-r²SCAN": 4.75, "HISS": 5.06, "r²SCAN": 3.99}, "doubts_on_the_cross_section": "In HSE06 the capture releases over three times its relaxation energy, where one vibration gives far too little, and other routes usually take over. An attractive centre often captures much faster through its hydrogen-like states.", "direct_multiphonon_cross_section_at_300_K_cm²": {"HSE06": "under 1e-24", "DD-r²SCAN": "under 1e-24", "HISS": "under 1e-24", "r²SCAN": "under 1e-24"}, "in_HSE06": {"coupling_eV_per_u½Å": 0.03, "coupling_taken_at": "v_C–H_i(-1)", "Sommerfeld_factor_at_300_K": 32.0}}, "agreement_between_methods": {"the_level_lies": {"in the gap's upper half": "HSE06, DD-r²SCAN, HISS and r²SCAN"}, "the_lower_barrier_on_the_curves_is": {"the electron's": "HSE06, DD-r²SCAN, HISS and r²SCAN"}, "the_electron's_capture_is": {"inverted": "HSE06, DD-r²SCAN, HISS and r²SCAN"}, "the_hole's_capture_is": {"inverted": "HSE06, DD-r²SCAN, HISS and r²SCAN"}, "range_of_λ_among_the_hybrids_as_percent_of_its_mean": 7}, "atoms_in_HSE06": {"orbital_that_takes_the_carrier": "By Löwdin's projections at x = 0.5 and one k-point, which can make like atoms differ, it has 48% on C4 (mostly p), 12% on C3 (mostly p) and 12% on C2 (mostly p), and 3% on the half of the atoms that is furthest from the defect.", "bonds_and_near_distances_that_change_most_Å_from_-1_to_-2": ["C3–C2 2.689 → 2.643", "C1–C4 2.731 → 2.688", "C1–C3 2.731 → 2.703", "C1–H1 1.070 → 1.095", "C4–C8 1.504 → 1.483", "C7–C4 1.504 → 1.484", "C6–C3 1.504 → 1.484", "C5–C2 1.504 → 1.485", "C9–C8 1.552 → 1.543"], "shortest_distances_between_a_vacancy's_neighbours_Å": ["C–C 2.69 → 2.64 (2.52 in the perfect crystal)", "C–C 2.69 → 2.71 (2.52 in the perfect crystal)", "C–C 2.69 → 2.71 (2.52 in the perfect crystal)", "C–C 2.73 → 2.69 (2.52 in the perfect crystal)", "C–C 2.73 → 2.70 (2.52 in the perfect crystal)", "C–C 2.73 → 2.70 (2.52 in the perfect crystal)"], "columns": "atom | place at x = 0, in Å from the defect's middle | move to x = 1, in Å | moments at x = 0 and 1, in μB", "nearest_atoms": ["H1 | 0.17 -0.17 0.17 | -0.07 0.07 0.06 | 0.04 0.02", "C1 | 0.79 -0.79 0.79 | -0.02 0.02 -0.01 | 0.01 0.01", "C2 | 0.76 1.14 -1.14 | 0.00 -0.03 -0.02 | 0.41 0.31", "C3 | -1.14 -0.76 -1.14 | 0.03 0.00 -0.02 | 0.41 0.30", "C4 | -1.14 1.14 0.76 | 0.01 -0.01 0.03 | 0.41 0.01", "C5 | 1.59 0.18 -1.95 | 0.01 0.00 -0.01 | 0.03 0.02", "C6 | -0.18 -1.59 -1.95 | 0.00 -0.01 -0.01 | 0.03 0.01", "C7 | -1.95 0.18 1.59 | 0.00 0.02 0.01 | 0.03 0.00", "C8 | -0.18 1.95 1.59 | -0.02 0.00 0.01 | 0.03 0.00", "C9 | -1.06 2.85 2.50 | 0.00 0.01 0.01 | 0.03 0.00"]}, "curves_in_HSE06": {"columns": "x | Q in u½Å | the cell's energy in eV above its own minimum, of v_C–H_i(-1) | of v_C–H_i(-2). Brackets mark a point that the curve leaves out, as one charge's electrons are changing their state there or before it, and a dash one that wasn't obtained.", "points": ["-4.21 | -1.73 | 2.598 | –", "-3.07 | -1.26 | 1.396 | –", "-1.99 | -0.82 | 0.595 | –", "-0.95 | -0.39 | 0.138 | (0.247)", "0.00 | 0.00 | 0.000 | 0.136", "0.25 | 0.10 | 0.010 | 0.077", "0.50 | 0.21 | 0.038 | 0.034", "0.75 | 0.31 | 0.087 | 0.009", "1.00 | 0.41 | 0.154 | 0.000", "2.02 | 0.83 | 0.629 | 0.139", "3.12 | 1.28 | 1.496 | 0.595", "4.26 | 1.75 | (2.621) | 1.394", "5.48 | 2.26 | – | 2.605"]}, "host_crystal": {"primitive_cell_Å": ["0.0000 1.7799 -1.7799", "-1.7799 -1.7799 0.0000", "0.0000 1.7799 1.7799"], "supercell_matrix": [[-3, 0, 3], [-3, 0, -3], [-3, -6, -3]], "nearest_image_Å": 10.7, "means_over_directions_in_r²SCAN": {"optical_permittivity": 5.78, "static_permittivity": 5.78}, "masses_of_one_band_and_valley_in_HSE06": {"electron": {"density_of_states": 0.48, "harmonic_mean": 0.37}, "hole": {"density_of_states": 0.61, "harmonic_mean": 0.33}}}, "notes_on_the_results": {"notes_with_values_in_HSE06_unless_they_name_another_method": ["In r²SCAN the carrier changes its orbital on the defect between the minima. The curves keep to one orbital, so barriers beyond that change are less sure."]}, "run_times": ["HSE06 relaxation and search for lower electronic states in our DFT code, 3 runs (216 atoms): 37 to 53 s each on one H100.", "HSE06 in our DFT code: both charges' relaxations, the points of both curves, and the searches for lower electronic states (216 atoms): 384 s on one H100.", "HSE06 relaxation of the perfect supercell, and band edges in the primitive cell, in our DFT code (216 atoms): 11 s on one H200.", "HSE06 electron–phonon couplings with the band edges in our DFT code (216 atoms): 199 s on one H100.", "DD-r²SCAN in our DFT code: both charges' relaxations, the points of both curves, and the searches for lower electronic states (216 atoms): 503 s on one H100.", "DD-r²SCAN relaxation of the perfect supercell, and band edges in the primitive cell, in our DFT code (216 atoms): 16 s on one H200.", "HISS in our DFT code: both charges' relaxations, the points of both curves, and the searches for lower electronic states (216 atoms): 447 s on one H100.", "HISS relaxation of the perfect supercell, and band edges in the primitive cell, in our DFT code (216 atoms): 32 s on one H200.", "r²SCAN in our DFT code: both charges' relaxations, the points of both curves, and the searches for lower electronic states (216 atoms): 1,882 s on 32 vCPUs (AMD EPYC 9755).", "r²SCAN relaxation of the perfect supercell, and band edges in the primitive cell, in our DFT code (216 atoms): 22 s on 32 vCPUs (AMD EPYC)."]}